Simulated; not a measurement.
{"material": "amorphous Ta₀.₉Hf₀.₁O₂.₄₅ on monolayer MoS₂", "family": "amorphous insulators on monolayer channels", "design": {"channel": "MoS2", "host": "Ta", "guest": "Hf", "share": 0.1, "nitrogen": 0}, "what": "one cell of amorphous Ta₀.₉Hf₀.₁O₂.₄₅", "formula": "Hf3Ta26O71", "method": "Quenched from the melt with the learned potential PET-MAD, which also gave the vibrations, and relaxed with its cell in r²SCAN (our DFT code). The gap with vibrations is from one snapshot, so its difference from the gap at rest is noisy. A gap is at Γ. It passes over one filled level for every 20 anions, and up to as many empty ones that are spread over fewer than ten atoms. The optical permittivity is from r²SCAN in VASP.", "check_against_measurements": {"summary": "This method failed its check, against 20 barriers for holes by photoemission on MoS₂ and WS₂ of one or more layers. A change of insulator was 1.31 eV off (root mean square), where 0.5 was allowed and predicting no change gives 1.28. The values were 1.0 eV off, and the worst, one each of TiO₂ and ZnO, 2.5 eV. Three changes of channel on silica were 0.95 eV off, against 0.57. Six conduction edges by internal photoemission were from 0.4 eV too low to 1.4 eV too high. These figures are from before hydrogen was tethered to the anions in the melt. The channel's gap, which the barrier for electrons subtracts, is unchecked, as are the density, the permittivity and the bonds.", "properties": {}}, "caveats": ["By our own rule, a cell is partly crystallised if its cations' strongest Bragg peak is over half a perfect crystal's. Glassy ones have 0.15 to 0.4 of it, and some lie between.", "The hybrid's gaps of these glasses can miss those of real films by about 2 eV either way. Silica's is 9.9 eV against a measured 8.9 (Afanas'ev and Stesmans, 2000)."], "quench_ps": 13.8, "partly_crystallised": false, "density_g_cm3": 7.237, "optical_permittivity_zz": 4.008, "gap_ev": {"r2scan": 4.056, "hse06": 5.146, "dielectric_dependent_pbe0": 5.91, "dielectric_dependent_pbe0_with_vibrations": 5.318}, "cations": {"Hf": {"anions_around": 6.0, "median_bond_angstrom": 2.066}, "Ta": {"anions_around": 5.692, "median_bond_angstrom": 1.955}}, "largest_force_left_ev_angstrom": 0.039, "structure_from_learned_potential": {"lattice_angstrom": [[11.393, 0.0, 0.0], [0.0, 11.393, 0.0], [0.0, 0.0, 11.393]], "sites_fractional": [["O", 0.5627, 0.1373, 0.6544], ["Ta", 0.7707, 0.4069, 0.5721], ["O", 0.4809, 0.6005, 0.7301], ["O", 0.6328, 0.1083, 0.1775], ["Ta", 0.3418, 0.8943, 0.4831], ["O", 0.6569, 0.8137, 0.0448], ["O", 0.899, 0.3469, 0.4605], ["Ta", 0.4805, 0.3102, 0.4176], ["O", 0.8036, 0.0232, 0.6147], ["O", 0.988, 0.2069, 0.7231], ["Ta", 0.9921, 0.2628, 0.8759], ["O", 0.8471, 0.7728, 0.6798], ["O", 0.0572, 0.6263, 0.5041], ["O", 0.0458, 0.695, 0.7081], ["O", 0.2049, 0.114, 0.6563], ["Ta", 0.8707, 0.891, 0.2119], ["Ta", 0.6956, 0.4123, 0.1438], ["Ta", 0.2593, 0.1156, 0.015], ["O", 0.9734, 0.8325, 0.0951], ["Ta", 0.7365, 0.8762, 0.5833], ["O", 0.3568, 0.515, 0.9057], ["O", 0.4885, 0.6626, 0.0151], ["O", 0.3911, 0.2545, 0.5389], ["Hf", 0.3833, 0.1418, 0.6814], ["O", 0.39, 0.2192, 0.039], ["O", 0.8428, 0.7234, 0.2479], ["O", 0.0343, 0.1828, 0.2776], ["O", 0.6388, 0.8611, 0.7122], ["O", 0.6545, 0.455, 0.8441], ["O", 0.2518, 0.5263, 0.6578], ["O", 0.125, 0.1825, 0.9504], ["O", 0.0185, 0.9365, 0.7029], ["Ta", 0.6817, 0.1425, 0.5443], ["O", 0.7246, 0.5154, 0.2752], ["O", 0.1642, 0.8971, 0.2194], ["O", 0.6255, 0.7044, 0.4999], ["O", 0.1471, 0.6599, 0.1129], ["O", 0.8263, 0.8829, 0.8749], ["O", 0.8585, 0.5179, 0.6858], ["O", 0.8795, 0.1724, 0.9485], ["Ta", 0.1378, 0.8182, 0.0756], ["Ta", 0.6602, 0.8647, 0.8871], ["Hf", 0.1962, 0.6922, 0.6056], ["O", 0.7727, 0.2579, 0.6429], ["O", 0.69, 0.2823, 0.0307], ["O", 0.211, 0.112, 0.1699], ["O", 0.6526, 0.0307, 0.9302], ["O", 0.6507, 0.3129, 0.4762], ["Ta", 0.7309, 0.1233, 0.0414], ["Ta", 0.5401, 0.5643, 0.8816], ["O", 0.7118, 0.9068, 0.2802], ["O", 0.2639, 0.8067, 0.7292], ["O", 0.8429, 0.031, 0.1251], ["O", 0.126, 0.3872, 0.8461], ["O", 0.7915, 0.1314, 0.3962], ["O", 0.6704, 0.6727, 0.864], ["O", 0.5365, 0.4466, 0.0553], ["Ta", 0.5218, 0.7738, 0.1482], ["Ta", 0.1283, 0.0386, 0.3089], ["O", 0.463, 0.8951, 0.3732], ["O", 0.3542, 0.2979, 0.7697], ["O", 0.089, 0.8599, 0.9099], ["Hf", 0.3113, 0.6113, 0.0677], ["O", 0.5679, 0.3501, 0.2466], ["O", 0.4661, 0.4802, 0.4562], ["O", 0.2636, 0.0254, 0.4006], ["O", 0.596, 0.6992, 0.2704], ["Ta", 0.0523, 0.0792, 0.6324], ["O", 0.9133, 0.6629, 0.8896], ["O", 0.1894, 0.8285, 0.4956], ["O", 0.6428, 0.9708, 0.4804], ["O", 0.3714, 0.2863, 0.2931], ["O", 0.4955, 0.9349, 0.1679], ["O", 0.9028, 0.4021, 0.8895], ["Ta", 0.9171, 0.6503, 0.579], ["O", 0.8189, 0.5547, 0.4712], ["O", 0.3312, 0.0569, 0.8494], ["Ta", 0.8082, 0.5382, 0.8784], ["O", 0.8354, 0.7719, 0.472], ["Ta", 0.2692, 0.4325, 0.7898], ["O", 0.2604, 0.948, 0.02], ["O", 0.3048, 0.4476, 0.1361], ["O", 0.38, 0.716, 0.5357], ["O", 0.4806, 0.8574, 0.8744], ["O", 0.5485, 0.1437, 0.4021], ["Ta", 0.7389, 0.6605, 0.3538], ["Ta", 0.4268, 0.3437, 0.1428], ["Ta", 0.5808, 0.0035, 0.3041], ["Ta", 0.5093, 0.6033, 0.5609], ["O", 0.7675, 0.524, 0.0399], ["Ta", 0.3222, 0.8798, 0.8605], ["O", 0.9764, 0.9478, 0.316], ["O", 0.6363, 0.4937, 0.6066], ["O", 0.0475, 0.0827, 0.4727], ["O", 0.3929, 0.9763, 0.6111], ["O", 0.8221, 0.3128, 0.209], ["Ta", 0.9662, 0.8109, 0.814], ["O", 0.2736, 0.7494, 0.9592], ["Ta", 0.8935, 0.2408, 0.3376], ["O", 0.3699, 0.7174, 0.1899]]}, "structure_after_r2scan": {"lattice_angstrom": [[11.33, -0.281, 0.218], [-0.281, 11.355, -0.085], [0.218, -0.085, 11.385]], "sites_fractional": [["O", 0.559, 0.1382, 0.6538], ["Ta", 0.7632, 0.412, 0.5708], ["O", 0.4618, 0.5698, 0.7479], ["O", 0.6496, 0.1167, 0.1806], ["Ta", 0.3456, 0.8903, 0.4653], ["O", 0.6458, 0.8231, 0.0551], ["O", 0.8962, 0.355, 0.4545], ["Ta", 0.4778, 0.3034, 0.4163], ["O", 0.8174, 0.035, 0.6071], ["O", 0.991, 0.2228, 0.7139], ["Ta", 0.0074, 0.2722, 0.867], ["O", 0.8558, 0.7878, 0.6775], ["O", 0.0548, 0.6204, 0.5026], ["O", 0.0435, 0.7038, 0.7028], ["O", 0.1991, 0.122, 0.6587], ["Ta", 0.8652, 0.8904, 0.1967], ["Ta", 0.7036, 0.4104, 0.1434], ["Ta", 0.2561, 0.1138, 0.006], ["O", 0.9694, 0.8275, 0.0783], ["Ta", 0.7437, 0.884, 0.5832], ["O", 0.3552, 0.5065, 0.9317], ["O", 0.4838, 0.6637, 0.0388], ["O", 0.3834, 0.2482, 0.5375], ["Hf", 0.3777, 0.1397, 0.6805], ["O", 0.382, 0.2267, 0.035], ["O", 0.8368, 0.7247, 0.2461], ["O", 0.0391, 0.1884, 0.2966], ["O", 0.6472, 0.8676, 0.7158], ["O", 0.6548, 0.4585, 0.8494], ["O", 0.2548, 0.5218, 0.6515], ["O", 0.1283, 0.1776, 0.9362], ["O", 0.0202, 0.9498, 0.7165], ["Ta", 0.682, 0.1455, 0.5441], ["O", 0.7284, 0.5088, 0.2811], ["O", 0.1539, 0.8913, 0.2174], ["O", 0.6203, 0.6932, 0.5068], ["O", 0.1353, 0.6545, 0.1182], ["O", 0.8246, 0.8815, 0.8816], ["O", 0.8528, 0.5255, 0.687], ["O", 0.8872, 0.1822, 0.9437], ["Ta", 0.1348, 0.8115, 0.0729], ["Ta", 0.6547, 0.8616, 0.8945], ["Hf", 0.1979, 0.6831, 0.6021], ["O", 0.7717, 0.263, 0.6412], ["O", 0.6908, 0.2837, 0.0256], ["O", 0.1969, 0.1132, 0.1613], ["O", 0.6537, 0.0337, 0.9285], ["O", 0.6483, 0.3132, 0.476], ["Ta", 0.74, 0.128, 0.0318], ["Ta", 0.5365, 0.5601, 0.9044], ["O", 0.7083, 0.9052, 0.2744], ["O", 0.2701, 0.7938, 0.7286], ["O", 0.8438, 0.0272, 0.1089], ["O", 0.1453, 0.3923, 0.8476], ["O", 0.7858, 0.1383, 0.3869], ["O", 0.6573, 0.6791, 0.8705], ["O", 0.5424, 0.4487, 0.0571], ["Ta", 0.5131, 0.7836, 0.1748], ["Ta", 0.1288, 0.0364, 0.3048], ["O", 0.4787, 0.8707, 0.3603], ["O", 0.365, 0.3035, 0.7658], ["O", 0.1057, 0.8556, 0.9007], ["Hf", 0.3034, 0.6108, 0.0849], ["O", 0.5667, 0.3484, 0.244], ["O", 0.4646, 0.4724, 0.4599], ["O", 0.275, 0.013, 0.3778], ["O", 0.5918, 0.6853, 0.2728], ["Ta", 0.0459, 0.083, 0.6303], ["O", 0.9101, 0.666, 0.8867], ["O", 0.1965, 0.8162, 0.489], ["O", 0.6455, 0.9727, 0.4857], ["O", 0.3697, 0.2728, 0.2937], ["O", 0.494, 0.9517, 0.1717], ["O", 0.9153, 0.4089, 0.8846], ["Ta", 0.9161, 0.6579, 0.578], ["O", 0.8129, 0.5581, 0.4753], ["O", 0.3291, 0.0508, 0.8437], ["Ta", 0.8122, 0.5301, 0.8755], ["O", 0.8325, 0.774, 0.4714], ["Ta", 0.2929, 0.4426, 0.7873], ["O", 0.2628, 0.9463, 0.0232], ["O", 0.3125, 0.455, 0.1656], ["O", 0.3825, 0.7073, 0.5369], ["O", 0.4775, 0.8551, 0.8756], ["O", 0.5442, 0.1396, 0.4072], ["Ta", 0.732, 0.6575, 0.3559], ["Ta", 0.4244, 0.3456, 0.1472], ["Ta", 0.5892, 0.0123, 0.3], ["Ta", 0.4995, 0.5926, 0.5718], ["O", 0.7728, 0.5269, 0.0405], ["Ta", 0.3175, 0.8716, 0.8619], ["O", 0.9654, 0.9569, 0.3009], ["O", 0.6277, 0.4894, 0.6153], ["O", 0.0623, 0.0576, 0.4718], ["O", 0.385, 0.9791, 0.5938], ["O", 0.8337, 0.3169, 0.1946], ["Ta", 0.966, 0.8153, 0.8189], ["O", 0.2736, 0.7406, 0.9653], ["Ta", 0.8943, 0.2506, 0.3301], ["O", 0.354, 0.7304, 0.2037]]}, "run_times": ["r²SCAN and HSE06 on the channel in our DFT code, 2 runs (3 to 12 atoms): 8 to 30 s each on 16 vCPUs (AMD EPYC, Intel Xeon).", "melt, quench and vibrations of the glass with PET-MAD, 6 runs (100 atoms): 1,590 to 1,985 s each on 4 vCPUs (AMD EPYC).", "r²SCAN relaxation of the glass in our DFT code, 6 runs (100 atoms): 165 to 435 s each on 16 vCPUs (AMD EPYC, Intel Xeon).", "levels of the glass in our DFT code, once with HSE06 and twice with dielectric-dependent PBE0, 6 runs (100 atoms): 236 to 501 s each on 16 vCPUs (AMD EPYC).", "melt and quench of the film with PET-MAD, 16 runs (119 atoms): 1,357 to 2,271 s each on 4 vCPUs (AMD EPYC, Intel Xeon).", "relaxation of the sheet on the film with PET-MAD and D3, 16 runs (155 atoms): 177 to 1,495 s each on 4 vCPUs (AMD EPYC, Intel Xeon).", "r²SCAN+rVV10 relaxation of the stack in our DFT code, 16 runs (155 atoms): 76 to 214 s each on 16 vCPUs (AMD EPYC, Intel Xeon)."]}